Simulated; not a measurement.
{"formula": "LiFeP2O7", "space_group": "C2", "property": "relaxed structure and formation energy", "method": {"name": "r²SCAN+U (U = 2.5 eV on Fe)", "program": "dft", "known_error": "On oxides and halides with a U in our tests, it missed measured formation enthalpies by 0.03 eV per atom and volumes by 1% on average. Its competing phases and elements may have used any of our builds. Put on one zero, their energies agreed within 0.13 meV per atom in nine of ten, but about one magnetic run in fifty ended in another state."}, "notes": ["A learned potential took the relaxation's first steps, and DFT finished it. No distortion of lower symmetry was looked for, except any that an order of spins or orbitals brings, so the crystal may be unstable against one.", "The hull is built from a list of measured and predicted phases of these elements, in the same method. Most of those were relaxed by a learned potential and then loosely by DFT, which in a few left the potential's cell as it was.", "The energies of the metals with a U, and of O₂, F₂ and Cl₂, each have a shift that is fitted to measured formation enthalpies.", "A label such as O1 counts that element's sites, in the structure's order.", "The formation energy is relative to bcc Li, Fe's fitted energy, black P (measured enthalpies usually start from red P or else from white P, which lies higher) and O₂'s fitted energy.", "The relaxed crystal is itself among the listed phases, one from the Materials Project.", "Its gap is called direct or indirect in the zone of the magnetic cell, which is twice as large as the crystal's primitive cell and folds its bands.", "In our tests on oxides, the gap in r²SCAN with a U missed measured ones by 0.5 eV on average, and was about as often too wide as too narrow.", "r²SCAN+U can choose the wrong magnetic order, or give one to a crystal that really has none."], "structure": {"cell": {"a": 6.523, "b": 8.125, "c": 4.511, "beta": 103.65}, "sites": [["Li", "2a", 0, 0, 0], ["Fe", "2a", 0, 0.3753, 0], ["P", "4c", 0.2084, 0.7101, 0.4102], ["O", "2b", 0, 0.7753, 0.5], ["O", "4c", 0.1275, 0.1937, 0.2885], ["O", "4c", 0.1701, 0.5449, 0.2536], ["O", "4c", 0.2492, 0.8467, 0.1991]], "relaxed_in": "r²SCAN+U (U = 2.5 eV on Fe)", "before_relaxation": {"source": "a calculated one from the Materials Project", "space_group": "C2", "cell": {"a": 6.607, "b": 8.222, "c": 4.566, "beta": 103.77}, "sites": [["Li", "2a", 0, 0, 0], ["Fe", "2a", 0, 0.3756, 0], ["P", "4c", 0.2074, 0.7096, 0.41], ["O", "2b", 0, 0.7751, 0.5], ["O", "4c", 0.1281, 0.1939, 0.2902], ["O", "4c", 0.1675, 0.5445, 0.255], ["O", "4c", 0.2471, 0.845, 0.1975]]}}, "values": {"formation_energy_eV_per_atom": -2.383, "energy_above_hull_meV_per_atom": 0, "band_gap_eV": 2.91, "gap_is_direct": true, "least_direct_gap_eV": 2.91, "density_g_per_cm3": 3.38, "volume_Å3_per_atom": 10.56, "magnetic_order": "antiferromagnetic", "kind_of_order_is_decided_in_this_method": true, "net_moment_μB_per_formula_unit": 0.0, "dimensions_of_bonding": 3, "is_polar": true, "nearest_neighbours_Å": {"P–O": 1.51, "Fe–O": 1.96, "Li–O": 2.08}, "neighbours": {"Li": "6 O (2 at 2.08, 2 at 2.09 and 2 at 2.69 Å) [2 more O at 2.90 Å]", "Fe": "6 O (2 at 1.96, 2 at 2.01 and 2 at 2.06 Å) [FeO₆ octahedron, angles 83 to 103°]", "P": "4 O at 1.51 to 1.60 Å", "O1": "2 P at 1.60 Å (141° apart)", "O2 and O4": "1 P at 1.52 to 1.53 Å, 1 Fe at 2.01 to 2.06 Å and 1 Li at 2.08 to 2.09 Å", "O3": "1 P at 1.51 Å, 1 Fe at 1.96 Å (P–O–Fe 155°) and 1 Li at 2.69 Å"}, "shortest_distances_of_other_pairs_Å": {"Li–Fe": 3.05}, "lowest_mixture_of_other_formulas": [{"formula": "Li9Fe3(PO4)2(P2O7)3", "space_group": "P-3c1", "share_of_atoms": 0.461, "formation_energy_eV_per_atom": -2.47, "structure_is_from": "the Materials Project"}, {"formula": "Fe4(P2O7)3", "space_group": "P2_1/c", "share_of_atoms": 0.389, "formation_energy_eV_per_atom": -2.243, "structure_is_from": "the Materials Project"}, {"formula": "LiFe2P5O16", "space_group": "Pc", "share_of_atoms": 0.15, "formation_energy_eV_per_atom": -2.334, "structure_is_from": "the Materials Project"}], "energy_above_that_mixture_meV_per_atom": -22}, "measured": ["Measured on LiFeP2O7 (P21): optical gap 2.58 eV (single crystal, absorption edge in optical transmission).", "Measured on LiFeP2O7 (P21): volume 11.60 Å³/atom (diffraction).", "Measured on LiFeP2O7 (P21): volume 11.51 Å³/atom (diffraction)."], "notes_on_the_results": {"notes": ["Through its 6 O, Li shares edges with 3 Fe, and corners with 6 P. Through its 6 O, Fe shares edges with 3 Li, and corners with 6 P. Through its 4 O, P shares corners with 3 Li, 3 Fe and 1 P (P–O–P 141°).", "Another structure of this formula, a measured one (COD 1532116) in space group P2_1, lies 4 meV per atom below the crystal, which counts as a tie, and its volume is about 11% larger.", "Occupations of the d shells' natural orbitals, out of 1 for each spin, with U = 2.5 eV on Fe: Fe, majority 1.00 × 3, 0.99 × 2 and minority 0.22, 0.21, 0.09 × 2, 0.08."]}, "run_times": {"relaxation_and_ground_state": ["r²SCAN+U single point, 9 runs: from 10 s (11 atoms, 54 k-points, light settings) to 28 s (11 atoms, 80 k-points, spin-polarised) on 4 vCPUs (Intel Xeon), summing to 2.5 min.", "r²SCAN+U single point, 5 runs (spin-polarised): from 9 s (22 atoms, 32 k-points, light settings) to 23 s (22 atoms, 180 k-points) on 16 vCPUs (Intel Xeon), summing to 78 s.", "r²SCAN+U relaxation (11 atoms, 80 k-points, spin-polarised, 6 steps): 17 s on 16 vCPUs (Intel Xeon).", "r²SCAN+U single point with band energies, 2 runs (22 atoms, 180 k-points, spin-polarised): 21 s (bands at 5 k-points) and 48 s (bands at 89 k-points) on 16 vCPUs (Intel Xeon).", "Together these used 54 vCPU-minutes."]}}